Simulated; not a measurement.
{"formula": "CoFeF5", "space_group": "Immm", "property": "magnetic ordering temperature, exchange couplings and magnons", "method": {"name": "r²SCAN+U (U = 2.3 eV on Co and 2.5 eV on Fe) fit to collinear orders' energies, with a classical Monte Carlo", "program": "The DFT code and UppASD 6.0.2", "known_error": "On oxides and fluorides with a U it was mostly too low, and came within a quarter of the measured ordering temperature for 7 of 9 in our first test but only 1 of 11 in a second, where it gave 0.1 to 2 times the measured one, and it was far too high for a ferromagnetic iodide."}, "notes": ["The couplings are from the energies of collinear orders, with the relaxed crystal held. 30 runs were made, in cells of up to 28 atoms. The k-meshes have 100 to 360 points. The order's distortion, which is averaged out of the structure, is left out of these runs too. It lowers the calculated order, so the model can understate that order's stability and its ordering temperature.", "The magnons are from linear spin-wave theory without anisotropy.", "The Curie–Weiss temperature is much rougher than an ordering temperature, and can have the wrong sign where couplings compete.", "A coupling's neighbours are the number of such pairs that an atom of its first site has, on average.", "With a U the couplings and magnons may still be too strong. Classical spins order too low, which can hide that in the temperature.", "The remaining notes are on the crystal's structure and ground state.", "In our tests on five chlorides and bromides, the gap in r²SCAN with a U was up to 1.5 eV too narrow. We have tested no fluoride, whose gap may be several eV too narrow.", "r²SCAN+U can choose the wrong magnetic order, or give one to a crystal that really has none."], "caution": "The crystal's structure or ground state is in some doubt; see the notes after the results.", "values": {"neel_temperature_K": 132, "mean_field_temperature_K": 315, "curie_weiss_temperature_K": -365, "model_keeps_the_order": true, "magnon_bandwidth_meV": 40, "fastest_magnon_speed_km_per_s": 13, "slowest_magnon_speed_km_per_s": 2.1, "mean_spins_with_what_they_induce_μB": {"Co": 3.0, "Fe": 5.0}, "chief_couplings": [{"pair": "Co–Fe", "distance_Å": 3.69, "neighbours": 4, "spins": "half opposed", "J_meV": -3.4}, {"pair": "Co–Fe", "distance_Å": 3.84, "neighbours": 2, "spins": "opposed", "J_meV": -15.4}, {"pair": "Co–Fe", "distance_Å": 5.36, "neighbours": 4, "spins": "parallel", "J_meV": -0.11}, {"pair": "Co–Fe", "distance_Å": 6.45, "neighbours": 4, "spins": "half opposed", "J_meV": -0.1}, {"pair": "Co–Co", "distance_Å": 3.74, "neighbours": 2, "spins": "opposed", "J_meV": -1.3}, {"pair": "Co–Co", "distance_Å": 7.37, "neighbours": 4, "spins": "parallel", "J_meV": -0.08}, {"pair": "Fe–Fe", "distance_Å": 3.74, "neighbours": 2, "spins": "opposed", "J_meV": -34.5}, {"pair": "Fe–Fe", "distance_Å": 5.32, "neighbours": 8, "spins": "half opposed", "J_meV": -0.14}, {"pair": "Fe–Fe", "distance_Å": 6.35, "neighbours": 2, "spins": "opposed", "J_meV": -0.9}, {"pair": "Fe–Fe", "distance_Å": 7.37, "neighbours": 4, "spins": "parallel", "J_meV": -0.08}, {"pair": "Fe–Fe", "distance_Å": 7.48, "neighbours": 2, "spins": "parallel", "J_meV": -0.38}]}, "structure": {"cell": {"a": 3.742, "b": 6.35, "c": 7.683}, "sites": [["Co", "2a", 0, 0, 0], ["Fe", "2c", 0.5, 0.5, 0], ["F", "2d", 0.5, 0, 0.5], ["F", "4h", 0, 0.3074, 0.5], ["F", "4i", 0, 0, 0.2495]], "relaxed_in": "r²SCAN+U (U = 2.3 eV on Co and 2.5 eV on Fe)", "starting_structure": "a calculated one from the Alexandria database"}, "ground_state": {"method": "r²SCAN+U", "program": "dft", "energy_above_hull_meV_per_atom": 76, "magnetic_order": "antiferromagnetic"}, "notes_on_the_results": {"notes": ["They are fitted to E = −Σ J e·e over pairs of unit vectors, so a positive J favours parallel spins. There are 15 couplings, out to 7.5 Å, which take in those of longer bonds. Of the couplings, 4 are too small to tell from none, and taken as none. The fit misses the energies by 0.05 meV per spin, where those energies span 75 meV per spin.", "All of one atom's couplings add up to: Co +32.6, Fe +100 meV. In such a sum each counts as positive where it favours this order. In the model, parallel spins lie 75 meV per spin above this order, with the structure held.", "In the model this order is stable against every small turn, so no spiral, canting or other order lies lower.", "With the same couplings, quantum spins that all had one S would have mean-field and Curie–Weiss temperatures (S + 1)/S times as large as these classical ones. But the model's moments differ in size, and if the real spins do too, no such factor holds.", "The remaining notes are on the crystal's structure and ground state.", "In its magnetic order, a distortion strains the crystal by up to 1.5% and shifts atoms by up to 0.06 Å, which is averaged out in the structure that is given."]}, "run_times": {"this_property": ["r²SCAN+U single point, 30 runs (spin-polarised): from 9 s (7 atoms, 360 k-points) to 2.0 min (21 atoms, 120 k-points) on 16 vCPUs (Intel Xeon), summing to 19 min.", "UppASD, classical Heisenberg Monte Carlo temperature scan with the model's ground state and spin waves (4 spins and 52 couplings per cell, supercells of some thousands of spins): 23 s on 16 vCPUs (AMD EPYC).", "Together these used 5.1 vCPU-hours."]}}